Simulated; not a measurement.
{"formula": "Sr4SeS3", "space_group": "C2/m", "property": "point defect", "of": {"defect": "S on Se's site"}, "method": {"name": "HSE06 supercell at one k-point, with the atoms held where r²SCAN+rVV10 left them after a search in PBEsol, and corrected for its size", "program": "VASP 6.6.1, with our DFT code for the band gap and the permittivities, and pydefect 0.10.1 for the correction"}, "notes": ["Charges from +2 to −2 were calculated, in a supercell of 48 atoms whose images lie 11.4 Å apart. There, at one mean-value k-point, away from Γ, VASP relaxed 17 defect structures with PBEsol, and then, with r²SCAN+rVV10, the best at each charge that the defect held. A relaxation stops, often at its first step in the second functional, once it is predicted to gain under 4 meV more in the first or 8 meV in the second, and that gain is counted. One that runs out of steps may have up to 50 meV left. The size correction (after Kumagai and Oba) uses a static permittivity of 10.3.", "VASP then ran HSE06 on one of the defect's structures and on the perfect cell, with the atoms held. Those are the states that were stable in r²SCAN or might become so, and the hybrid hasn't tested any other charge. The valence-band top is the perfect cell's highest level, moved by r²SCAN's step from its k-point to the true top, and the gap of 3.3 eV is HSE06's by our DFT code.", "An electron that might trap itself beside it wasn't sought. Only the nearest neighbours are listed, so longer bonds may be left out.", "The remaining notes are on the crystal's structure and ground state.", "The gap in r²SCAN+rVV10 is typically 20 to 30% too narrow, by our tests."], "caution": "Some of these results are doubtful; see the notes after them.", "structure": {"cell": {"a": 14.241, "b": 4.293, "c": 7.44, "beta": 100.04}, "sites": [["Sr", "4i", 0.1255, 0, 0.3804], ["Sr", "4i", 0.3714, 0, 0.129], ["Se", "2a", 0, 0, 0], ["S", "2d", 0, 0.5, 0.5], ["S", "4i", 0.2514, 0, 0.7491]], "relaxed_in": "r²SCAN+rVV10", "starting_structure": "a calculated one from the Materials Project"}, "values": {"host_band_gap_eV": 3.27, "stable_charges": [0], "transition_levels": []}, "ground_state": {"method": "r²SCAN+rVV10", "program": "our DFT code", "energy_above_hull_meV_per_atom": 5, "magnetic_order": "none"}, "notes_on_the_results": {"notes": ["The defect is neutral at every Fermi level, with no level found in the gap. No positive state was found to be stable in the gap. No negative state was found to be stable in the gap.", "Counting from the valence-band top, the study from r²SCAN+rVV10's energies, in the same gap, has no level in the gap.", "At a charge of 0, it has 6 Sr at 3.03 Å, where Se had 6 Sr at 3.08 Å.", "HSE06 often makes so wide a gap too narrow, by a few tenths of an eV or, in the widest, by over 2 eV, so levels may lie further from one edge or both than is given, and one just inside the true gap may be missed."], "on_the_method": {"known_error": "This sort of defect wasn't checked systematically, but donors' levels deeper than 0.1 eV were 0.3 eV from measured ones on average, and anion vacancies' 0.5 eV."}}, "run_times": {"this_property": ["Our DFT code, r²SCAN single point, 2 runs (8 atoms): 8 s (48 k-points) and 12 s (200 k-points) on 4 vCPUs (AMD EPYC).", "Our DFT code, r²SCAN single point with band energies, 3 runs (8 atoms, 48 k-points): from 8 s (bands at 15 k-points) to 19 s (bands at 97 k-points) on 4 vCPUs (AMD EPYC), summing to 37 s.", "Our DFT code, HSE06 single point (8 atoms, 48 k-points): 23 s on 16 vCPUs (AMD EPYC).", "Our DFT code, r²SCAN single point with band energies (8 atoms, 80 k-points, bands at 4 k-points): 8 s on 4 vCPUs (AMD EPYC 9R45).", "Our DFT code, r²SCAN DFPT Γ-point phonons, permittivity and Born charges with their ground state (8 atoms, 48 k-points, further k-points of its own for the field's response): 2.2 min on 4 vCPUs (Intel Xeon Platinum 8488C).", "pydefect, finite-size charge corrections, 20 runs: 1 to 3 s each on 4 vCPUs, summing to 38 s.", "Its runs, timed or not, include those on the perfect crystal, and the semilocal search for the defect's structures."]}}